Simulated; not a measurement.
{"material": "P4/mmm CuAu(001) on 4H SiC(10-10)", "family": "metals on semiconductors and insulators", "design": {"substrate": "SiC 4H", "film": "CuAu", "fit": 1}, "method": "One abrupt interface between two stoichiometric slabs in vacuum, at 0 K, with the film strained to the substrate. Indices are on the axes of each space group's standard setting. Each crystal was relaxed beforehand in r²SCAN+rVV10 in VASP. The learned potential PET-MAD ranked its faces and endings, and with D3 chose the arrangement, and but for magnetic metals and some other magnets set the film's thinning and inner displacements and each slab's far face, which DFT holds as they are. r²SCAN+rVV10 in our DFT code (PAW, 480 eV, dipole correction) relaxed up to 6 Å on each side of the interface, and the same atoms of each slab alone, for up to three pairs of endings. The values are those of the pair with the highest work of separation less the cost of its two cuts, which is the potential's less what the bare slabs gain in DFT. Band edges are those of the unstrained bulk crystals in HSE06, plus any spin–orbit shift from r²SCAN in VASP, lined up by the atoms' potentials in each slab's middle, and followed to the interface along any field there.", "check_against_measurements": {"summary": "The barriers were compared with published measurements on 249 pairs, whatever face was measured and with a pair's two barriers related by its measured gap, and were 0.45 eV off for electrons and 0.53 for holes (root mean square), with the largest misses on wide gaps. Their differences between two substrates under one metal beat predicting none, though for electrons only narrowly without the gaps of over 5 eV, but those between two metals on one substrate didn't: they were 0.44 eV off against 0.38, though 70% of those measured at 0.2 eV or more had the right sign. The works were compared with those of 62 pairs, mostly from liquid drops on ceramics or glass and then raised by 28% (the median by which the solid metals' calculated surface energies exceed their liquids' measured surface tensions), and were 0.76 J/m² too high on average, most of all on nitrides, SiC and diamond, and their differences were worse than predicting none (1.04 against 0.54 J/m²). The dipole is unchecked. Where two metals' barriers were calculated to differ by 0.65 eV or more, the measured difference was typically a third of that, so a ranking of metals is the calculation's, and may not hold in real contacts. The 25 electron barriers that were calculated at 0.6 eV or less, with 1.5 eV or more for holes, were 0.5 eV too low on average. About a fifth of the library was added after this comparison: most of its magnets, ordered alloys and semimetals, every crystal of over 24 atoms, and those with Pr, Nd or a noble gas. Eleven electron barriers with those metals, seven of them Cr's, were then 0.77 eV off, or 0.43 without Cr on BN, which was 2.2 eV too low. Three more were stopped unfinished.", "properties": {"electron barrier": {"bar": "missed, with an error in a change of substrate of 0.63 eV, against a bar of 0.40 and 1.31 for predicting no change", "least_change_taken_as_resolved": "0.65 eV"}, "hole barrier": {"bar": "missed, with an error in a change of substrate of 0.80 eV, against a bar of 0.40 and 1.71 for predicting no change", "least_change_taken_as_resolved": "0.8 eV"}}, "failed": {"a barrier's change between two metals on one substrate": "an error of 0.44 eV, against a bar of 0.40 and 0.38 for predicting no change", "work of separation": "an error in a change of 1.04 J/m², against a bar of 0.45 and 0.54 for predicting no change"}}, "warnings": ["Nothing tests how far the two crystals would react in time, or whether this interface could be grown. Other faces, endings or oxygen contents can give very different values."], "caution": "Some of these results are doubtful; see the notes after them.", "substrate": {"formula": "SiC", "space_group": "P6_3mc (4H)", "face": "(10-10)", "cells_in_the_ending": 1, "outer_planes_before_relaxing": "SiC, Si₂C₂ at 0.9 Å, SiC at 1.8 Å, SiC at 2.7 Å", "on_the_relaxed_bare_face": "each element's outermost atom lies at a depth of 0.0 Å for C and 0.1 Å for Si", "hse06_gap_eV": 3.14, "r2scan_rvv10_gap_without_spin_orbit_coupling_eV": 2.57, "spin_orbit_coupling_included": false, "bare_ionisation_energy_eV": 6.39, "bare_electron_affinity_eV": 3.25}, "film": {"formula": "CuAu", "space_group": "P4/mmm", "face": "(001)", "cells_in_the_ending": 1, "outer_planes_before_relaxing": "Cu, Au at 1.7 Å", "on_the_relaxed_bare_face": "each element's outermost atom lies at a depth of 0.0 Å for Cu and 1.4 Å for Au", "note": "The lattice lengths are the unstrained crystal's, and the bare levels the strained film's.", "bare_work_function_eV": 4.39}, "fit": "11 cells of CuAu(001) on 3 of SiC(10-10), with [310] along [1-210], in 92.8 Å² and 256 atoms; the film is strained by +1.8% and −1.3% in the plane and −0.3% along its normal", "values": {"electron_barrier_eV": 1.87, "hole_barrier_eV": 1.27, "work_of_separation_J_per_m2": 3.12, "shortest_distance_across_A": 1.93, "interface_dipole_eV": -0.74}, "standard_errors": {}, "definitions": {"electron_barrier_eV": "The substrate's conduction edge less the Fermi level.", "hole_barrier_eV": "The Fermi level less the substrate's valence edge.", "work_of_separation_J_per_m2": "The energy to part the interface into two relaxed slabs, with the film still strained.", "shortest_distance_across_A": "The shortest distance between an atom of the substrate and one of the film.", "interface_dipole_eV": "How far joining raises the film's levels against the substrate's, from where a common vacuum level puts them."}, "search": ["the learned potential PET-MAD, with D3's dispersion, relaxed 32 placings of 2 pairs of endings, and has a work of separation of 3.44 J/m² for this one", "SiC ends, before relaxing and in one cell of its face, in SiC, Si₂C₂ at 0.9 Å, SiC at 1.8 Å, SiC at 2.7 Å", "CuAu ends, before relaxing and in one cell of its face, in Cu, Au at 1.7 Å"], "other_endings": ["in the same DFT with CuAu ending in Au, Cu at 1.7 Å, which ranks 0.70 J/m² behind: electron barrier 1.84 eV, hole barrier 1.30 eV, dipole −0.10 eV and work of separation 2.44 J/m², with a bare work function of 5.00 eV for CuAu and Au–C nearest across (its joined cell's furthest atom, of Au, moved 0.67 Å; less sure, for states deep in a bare slab's gap)"], "bonding": "shortest distance across 1.93 Å (Cu–C, the film's atom first); contacts within 1.17 times their covalent radii and 0.7 Å of both atoms' shortest: Cu–C 11.9 per nm² at 1.93–2.32 Å, Cu–Si 12.9 per nm² at 2.23–2.68 Å, Au–Si 1.1 per nm² at 2.55 Å", "structure": {"cell_A": [[-9.222, 0.0, 0.0], [-3.074, -10.063, 0.0], [0.0, 0.0, 44.8]], "symbols": "Si C Si Si C C Si C Si C Si Si C C Si C Si C Si Si C C Si C Si C Si Si C C Si C Si C Si Si C C Si C Si C Si Si C C Si C Si C Si Si C C Si C Si C Si Si C C Si C Si C Si Si C C Si C Si C Si Si C C Si C Si C Si Si C C Si C Si C Si Si C C Si C Si C Si Si C C Si C Si C Si Si C C Si C Si C Si Si C C Si C Si C Si Si C C Si C Si C Si Si C C Si C Si C Si Si C C Si C Si C Si Si C C Si C Si C Si Si C C Si C Si C Si Si C C Si C Au Cu Au Cu Au Cu Au Cu Au Cu Au Cu Au Cu Au Cu Au Cu Au Cu Au Cu Au Cu Au Cu Au Cu Au Cu Au Cu Au Cu Au Cu Au Cu Au Cu Au Cu Au Cu Au Cu Au Cu Au Cu Au Cu Au Cu Au Cu Au Cu Au Cu Au Cu Au Cu Au Cu Au Cu Au Cu Au Cu Au Cu Au Cu Au Cu Au Cu Au Cu Au Cu Au Cu Au Cu", "substrate_atoms": 168, "positions_from_the_learned_potential_A": [[-7.69, -7.66, 7.03], [-7.69, -9.37, 6.97], [-3.08, -0.08, 7.58], [-6.15, -5.0, 7.89], [-6.15, -1.87, 7.82], [-6.15, -6.8, 7.59], [-7.69, -2.44, 8.55], [-7.69, -4.37, 8.62], [-9.22, -7.6, 9.53], [-9.22, -9.44, 9.5], [-7.69, -10.06, 10.37], [-7.69, -5.02, 10.43], [-7.69, -1.88, 10.4], [-7.69, -6.89, 10.36], [-6.15, -2.48, 11.27], [-6.15, -4.4, 11.27], [-7.68, -7.55, 12.16], [-7.68, -9.44, 12.16], [-6.15, -10.06, 13.05], [-6.15, -5.03, 13.05], [-6.15, -1.88, 13.05], [-6.15, -6.92, 13.05], [-7.68, -2.52, 13.94], [-7.68, -4.41, 13.94], [-9.22, -7.55, 14.82], [-9.22, -9.44, 14.82], [-7.68, -10.06, 15.71], [-7.68, -5.03, 15.71], [-7.68, -1.88, 15.71], [-7.68, -6.92, 15.71], [-6.15, -2.52, 16.6], [-6.15, -4.41, 16.6], [-7.68, -7.55, 17.49], [-7.68, -9.44, 17.49], [-6.15, -10.06, 18.37], [-6.15, -5.03, 18.37], [-6.15, -1.88, 18.37], [-6.15, -6.92, 18.37], [-7.68, -2.52, 19.26], [-7.68, -4.41, 19.26], [-9.23, -7.53, 20.17], [-9.22, -9.43, 20.14], [-7.68, -10.05, 21.02], [-7.69, -5.03, 21.05], [-7.67, -1.88, 21.04], [-7.7, -6.91, 21.05], [-6.14, -2.52, 21.92], [-6.15, -4.4, 21.92], [-7.7, -7.51, 22.87], [-7.68, -9.41, 22.78], [-9.2, -9.96, 23.68], [-9.22, -5.06, 23.76], [-9.17, -1.83, 23.69], [-9.25, -6.94, 23.77], [-7.65, -2.56, 24.56], [-7.67, -4.37, 24.48], [-4.61, -7.66, 7.03], [-4.61, -9.37, 6.97], [-9.22, -0.08, 7.58], [-3.08, -5.0, 7.89], [-3.08, -1.87, 7.82], [-3.08, -6.8, 7.59], [-4.61, -2.44, 8.55], [-4.61, -4.37, 8.62], [-6.15, -7.6, 9.53], [-6.15, -9.44, 9.5], [-4.61, -10.06, 10.37], [-4.61, -5.02, 10.43], [-4.61, -1.88, 10.4], [-4.61, -6.89, 10.36], [-3.07, -2.48, 11.27], [-3.07, -4.4, 11.27], [-4.61, -7.55, 12.16], [-4.61, -9.44, 12.16], [-3.07, -10.06, 13.05], [-3.07, -5.03, 13.05], [-3.07, -1.88, 13.05], [-3.07, -6.92, 13.05], [-4.61, -2.52, 13.94], [-4.61, -4.41, 13.94], [-6.15, -7.55, 14.82], [-6.15, -9.44, 14.82], [-4.61, -10.06, 15.71], [-4.61, -5.03, 15.71], [-4.61, -1.88, 15.71], [-4.61, -6.92, 15.71], [-3.07, -2.52, 16.6], [-3.07, -4.41, 16.6], [-4.61, -7.55, 17.49], [-4.61, -9.44, 17.49], [-3.07, -10.06, 18.37], [-3.07, -5.03, 18.37], [-3.07, -1.88, 18.37], [-3.07, -6.92, 18.37], [-4.61, -2.52, 19.26], [-4.61, -4.41, 19.26], [-6.16, -7.53, 20.16], [-6.15, -9.43, 20.14], [-4.61, -10.05, 21.01], [-4.61, -5.03, 21.04], [-4.61, -1.87, 21.03], [-4.61, -6.91, 21.04], [-3.07, -2.52, 21.87], [-3.07, -4.41, 21.92], [-4.63, -7.52, 22.84], [-4.61, -9.42, 22.76], [-6.14, -9.98, 23.67], [-6.16, -5.08, 23.71], [-6.12, -1.82, 23.74], [-6.16, -6.94, 23.71], [-4.56, -2.58, 24.49], [-4.61, -4.41, 24.5], [-10.76, -7.66, 7.03], [-10.76, -9.37, 6.97], [-6.15, -0.08, 7.58], [-9.22, -5.0, 7.89], [-9.22, -1.87, 7.82], [-9.22, -6.8, 7.59], [-1.54, -2.44, 8.55], [-1.54, -4.37, 8.62], [-3.07, -7.6, 9.53], [-3.08, -9.44, 9.5], [-10.76, -10.06, 10.37], [-1.54, -5.02, 10.43], [-1.54, -1.88, 10.4], [-10.76, -6.89, 10.36], [-9.22, -2.48, 11.27], [-9.22, -4.4, 11.27], [-10.76, -7.55, 12.16], [-10.76, -9.44, 12.16], [-9.22, -10.06, 13.05], [-9.22, -5.03, 13.05], [-9.22, -1.88, 13.05], [-9.22, -6.92, 13.05], [-1.54, -2.52, 13.94], [-1.54, -4.41, 13.94], [-3.07, -7.55, 14.82], [-3.07, -9.44, 14.82], [-10.76, -10.06, 15.71], [-1.54, -5.03, 15.71], [-1.54, -1.88, 15.71], [-10.76, -6.92, 15.71], [-9.22, -2.52, 16.6], [-9.22, -4.41, 16.6], [-10.76, -7.55, 17.49], [-10.76, -9.44, 17.49], [-9.22, -10.06, 18.37], [-9.22, -5.03, 18.37], [-9.22, -1.88, 18.37], [-9.22, -6.92, 18.37], [-1.54, -2.52, 19.26], [-1.54, -4.41, 19.26], [-3.08, -7.54, 20.16], [-3.07, -9.43, 20.14], [-10.75, -10.05, 21.01], [-10.76, -5.03, 21.04], [-1.53, -1.88, 21.03], [-10.77, -6.91, 21.06], [-9.2, -2.53, 21.9], [-9.23, -4.41, 21.94], [-10.77, -7.52, 22.88], [-10.74, -9.41, 22.77], [-3.06, -9.99, 23.6], [-3.06, -5.05, 23.72], [-3.07, -1.84, 23.64], [-3.11, -6.95, 23.77], [-1.53, -2.5, 24.4], [-1.55, -4.34, 24.56], [-3.13, -4.92, 37.83], [-4.94, -4.0, 36.19], [-3.12, -4.92, 34.47], [-4.94, -4.0, 32.78], [-3.12, -4.92, 31.07], [-5.23, -3.84, 29.13], [-3.22, -4.95, 27.92], [-5.09, -4.0, 26.39], [-11.51, -7.66, 37.83], [-4.1, -6.75, 36.19], [-11.51, -7.66, 34.47], [-4.1, -6.75, 32.78], [-11.51, -7.66, 31.07], [-4.14, -6.84, 29.42], [-11.5, -7.49, 27.63], [-4.11, -6.29, 25.65], [-1.17, -1.26, 37.83], [-2.99, -0.34, 36.19], [-1.17, -1.26, 34.47], [-2.98, -0.34, 32.78], [-1.17, -1.26, 31.07], [-3.06, -0.27, 29.35], [-1.14, -1.29, 27.93], [-2.73, -0.49, 25.92], [-9.55, -4.0, 37.83], [-2.15, -3.09, 36.19], [-9.55, -4.0, 34.47], [-2.15, -3.09, 32.78], [-9.55, -4.0, 31.07], [-2.27, -3.07, 29.4], [-9.49, -4.03, 28.0], [-2.07, -3.27, 26.4], [-8.72, -6.75, 37.83], [-10.53, -5.83, 36.19], [-8.71, -6.75, 34.47], [-10.53, -5.83, 32.78], [-8.71, -6.75, 31.07], [-10.53, -5.88, 29.45], [-8.73, -6.79, 27.72], [-10.46, -5.69, 26.05], [-7.6, -0.34, 37.83], [-3.27, -9.49, 36.19], [-7.59, -0.34, 34.47], [-3.26, -9.49, 32.78], [-7.6, -0.34, 31.07], [-3.14, -9.46, 29.34], [-10.63, -9.98, 27.28], [-3.01, -8.43, 25.35], [-6.76, -3.09, 37.83], [-8.58, -2.17, 36.19], [-6.76, -3.09, 34.47], [-8.57, -2.17, 32.78], [-6.76, -3.09, 31.07], [-8.43, -2.1, 29.39], [-7.17, -2.6, 27.15], [-9.33, -0.89, 25.7], [-5.92, -5.83, 37.83], [-7.74, -4.92, 36.19], [-5.92, -5.83, 34.47], [-7.74, -4.92, 32.78], [-5.92, -5.83, 31.07], [-7.55, -4.93, 29.31], [-5.89, -6.1, 27.63], [-7.73, -4.97, 26.3], [-7.88, -9.49, 37.83], [-9.69, -8.58, 36.19], [-7.87, -9.49, 34.47], [-9.69, -8.58, 32.78], [-7.88, -9.49, 31.07], [-9.67, -8.64, 29.33], [-7.72, -9.31, 27.4], [-9.27, -8.17, 25.43], [-3.96, -2.17, 37.83], [-5.78, -1.26, 36.19], [-3.96, -2.17, 34.47], [-5.78, -1.26, 32.78], [-3.96, -2.17, 31.07], [-5.9, -1.18, 29.22], [-4.04, -2.02, 27.61], [-5.7, -0.9, 25.77], [-5.08, -8.58, 37.83], [-6.9, -7.66, 36.19], [-5.08, -8.58, 34.47], [-6.9, -7.66, 32.78], [-5.08, -8.58, 31.07], [-6.88, -7.74, 29.36], [-4.88, -8.65, 27.54], [-6.2, -8.06, 25.37]], "relaxed_positions_A": [[-7.69, -7.66, 7.03], [-7.69, -9.37, 6.97], [-3.08, -0.08, 7.58], [-6.15, -5.0, 7.89], [-6.15, -1.87, 7.82], [-6.15, -6.8, 7.59], [-7.69, -2.44, 8.55], [-7.69, -4.37, 8.62], [-9.22, -7.6, 9.53], [-9.22, -9.44, 9.5], [-7.69, -10.06, 10.37], [-7.69, -5.02, 10.43], [-7.69, -1.88, 10.4], [-7.69, -6.89, 10.36], [-6.15, -2.48, 11.27], [-6.15, -4.4, 11.27], [-7.68, -7.55, 12.16], [-7.68, -9.44, 12.16], [-6.15, -10.06, 13.05], [-6.15, -5.03, 13.05], [-6.15, -1.88, 13.05], [-6.15, -6.92, 13.05], [-7.68, -2.52, 13.94], [-7.68, -4.41, 13.94], [-9.22, -7.55, 14.82], [-9.22, -9.44, 14.82], [-7.68, -10.06, 15.71], [-7.68, -5.03, 15.71], [-7.68, -1.88, 15.71], [-7.68, -6.92, 15.71], [-6.15, -2.52, 16.6], [-6.15, -4.41, 16.6], [-7.68, -7.55, 17.49], [-7.68, -9.44, 17.49], [-6.15, -10.06, 18.37], [-6.15, -5.03, 18.37], [-6.15, -1.88, 18.37], [-6.15, -6.92, 18.37], [-7.68, -2.52, 19.26], [-7.68, -4.41, 19.26], [-9.23, -7.54, 20.16], [-9.22, -9.44, 20.14], [-7.68, -10.05, 21.03], [-7.69, -5.04, 21.05], [-7.67, -1.88, 21.05], [-7.69, -6.92, 21.05], [-6.14, -2.53, 21.92], [-6.15, -4.41, 21.93], [-7.7, -7.53, 22.86], [-7.67, -9.42, 22.79], [-9.21, -9.97, 23.68], [-9.23, -5.09, 23.76], [-9.17, -1.84, 23.72], [-9.24, -6.96, 23.75], [-7.64, -2.58, 24.56], [-7.68, -4.39, 24.47], [-4.61, -7.66, 7.03], [-4.61, -9.37, 6.97], [-9.22, -0.08, 7.58], [-3.08, -5.0, 7.89], [-3.08, -1.87, 7.82], [-3.08, -6.8, 7.59], [-4.61, -2.44, 8.55], [-4.61, -4.37, 8.62], [-6.15, -7.6, 9.53], [-6.15, -9.44, 9.5], [-4.61, -10.06, 10.37], [-4.61, -5.02, 10.43], [-4.61, -1.88, 10.4], [-4.61, -6.89, 10.36], [-3.07, -2.48, 11.27], [-3.07, -4.4, 11.27], [-4.61, -7.55, 12.16], [-4.61, -9.44, 12.16], [-3.07, -10.06, 13.05], [-3.07, -5.03, 13.05], [-3.07, -1.88, 13.05], [-3.07, -6.92, 13.05], [-4.61, -2.52, 13.94], [-4.61, -4.41, 13.94], [-6.15, -7.55, 14.82], [-6.15, -9.44, 14.82], [-4.61, -10.06, 15.71], [-4.61, -5.03, 15.71], [-4.61, -1.88, 15.71], [-4.61, -6.92, 15.71], [-3.07, -2.52, 16.6], [-3.07, -4.41, 16.6], [-4.61, -7.55, 17.49], [-4.61, -9.44, 17.49], [-3.07, -10.06, 18.37], [-3.07, -5.03, 18.37], [-3.07, -1.88, 18.37], [-3.07, -6.92, 18.37], [-4.61, -2.52, 19.26], [-4.61, -4.41, 19.26], [-6.15, -7.54, 20.16], [-6.15, -9.44, 20.14], [-4.61, -10.06, 21.02], [-4.61, -5.04, 21.04], [-4.61, -1.88, 21.03], [-4.61, -6.92, 21.04], [-3.07, -2.54, 21.88], [-3.08, -4.42, 21.93], [-4.63, -7.54, 22.84], [-4.61, -9.43, 22.78], [-6.14, -10.0, 23.7], [-6.16, -5.1, 23.72], [-6.13, -1.83, 23.75], [-6.15, -6.95, 23.7], [-4.56, -2.59, 24.48], [-4.62, -4.43, 24.52], [-10.76, -7.66, 7.03], [-10.76, -9.37, 6.97], [-6.15, -0.08, 7.58], [-9.22, -5.0, 7.89], [-9.22, -1.87, 7.82], [-9.22, -6.8, 7.59], [-1.54, -2.44, 8.55], [-1.54, -4.37, 8.62], [-3.07, -7.6, 9.53], [-3.08, -9.44, 9.5], [-10.76, -10.06, 10.37], [-1.54, -5.02, 10.43], [-1.54, -1.88, 10.4], [-10.76, -6.89, 10.36], [-9.22, -2.48, 11.27], [-9.22, -4.4, 11.27], [-10.76, -7.55, 12.16], [-10.76, -9.44, 12.16], [-9.22, -10.06, 13.05], [-9.22, -5.03, 13.05], [-9.22, -1.88, 13.05], [-9.22, -6.92, 13.05], [-1.54, -2.52, 13.94], [-1.54, -4.41, 13.94], [-3.07, -7.55, 14.82], [-3.07, -9.44, 14.82], [-10.76, -10.06, 15.71], [-1.54, -5.03, 15.71], [-1.54, -1.88, 15.71], [-10.76, -6.92, 15.71], [-9.22, -2.52, 16.6], [-9.22, -4.41, 16.6], [-10.76, -7.55, 17.49], [-10.76, -9.44, 17.49], [-9.22, -10.06, 18.37], [-9.22, -5.03, 18.37], [-9.22, -1.88, 18.37], [-9.22, -6.92, 18.37], [-1.54, -2.52, 19.26], [-1.54, -4.41, 19.26], [-3.08, -7.54, 20.16], [-3.07, -9.44, 20.14], [-10.75, -10.06, 21.02], [-10.76, -5.04, 21.04], [-1.52, -1.89, 21.04], [-10.77, -6.92, 21.06], [-9.2, -2.54, 21.91], [-9.23, -4.42, 21.94], [-10.77, -7.53, 22.88], [-10.74, -9.42, 22.78], [-3.06, -9.99, 23.64], [-3.07, -5.07, 23.73], [-3.07, -1.85, 23.65], [-3.1, -6.95, 23.77], [-1.53, -2.53, 24.41], [-1.56, -4.37, 24.57], [-3.14, -4.88, 37.87], [-4.95, -3.97, 36.23], [-3.13, -4.88, 34.52], [-4.95, -3.97, 32.82], [-3.13, -4.88, 31.11], [-5.33, -3.78, 29.11], [-3.26, -4.88, 27.98], [-5.08, -3.95, 26.42], [-11.52, -7.63, 37.87], [-4.11, -6.71, 36.23], [-11.52, -7.63, 34.52], [-4.11, -6.71, 32.82], [-11.52, -7.63, 31.11], [-4.16, -6.81, 29.46], [-11.53, -7.43, 27.7], [-4.06, -6.28, 25.76], [-1.18, -1.22, 37.87], [-3.0, -0.31, 36.23], [-1.18, -1.22, 34.52], [-2.99, -0.31, 32.82], [-1.18, -1.22, 31.11], [-3.06, -0.22, 29.42], [-1.16, -1.24, 28.0], [-2.76, -0.44, 25.98], [-9.56, -3.97, 37.87], [-2.16, -3.06, 36.23], [-9.56, -3.97, 34.52], [-2.16, -3.05, 32.82], [-9.56, -3.97, 31.11], [-2.26, -3.04, 29.47], [-9.48, -3.98, 28.07], [-2.04, -3.18, 26.48], [-8.72, -6.71, 37.87], [-10.54, -5.8, 36.23], [-8.72, -6.71, 34.52], [-10.54, -5.8, 32.82], [-8.72, -6.71, 31.11], [-10.54, -5.83, 29.5], [-8.77, -6.77, 27.75], [-10.52, -5.61, 26.15], [-7.61, -0.31, 37.87], [-3.28, -9.46, 36.23], [-7.6, -0.31, 34.52], [-3.27, -9.46, 32.82], [-7.61, -0.31, 31.11], [-3.11, -9.42, 29.37], [-10.57, -9.88, 27.21], [-2.98, -8.44, 25.4], [-6.77, -3.05, 37.87], [-8.58, -2.14, 36.23], [-6.77, -3.05, 34.52], [-8.58, -2.14, 32.82], [-6.77, -3.05, 31.11], [-8.41, -2.05, 29.41], [-7.24, -2.54, 27.08], [-9.36, -0.91, 25.76], [-5.93, -5.8, 37.87], [-7.75, -4.89, 36.23], [-5.93, -5.8, 34.52], [-7.74, -4.88, 32.82], [-5.93, -5.8, 31.11], [-7.58, -4.93, 29.38], [-5.93, -6.06, 27.64], [-7.78, -4.94, 26.31], [-7.89, -9.46, 37.87], [-9.7, -8.54, 36.23], [-7.88, -9.46, 34.52], [-9.7, -8.54, 32.82], [-7.88, -9.46, 31.11], [-9.69, -8.63, 29.36], [-7.7, -9.26, 27.46], [-9.25, -8.18, 25.43], [-3.97, -2.14, 37.87], [-5.79, -1.23, 36.23], [-3.97, -2.14, 34.52], [-5.79, -1.22, 32.82], [-3.97, -2.14, 31.11], [-5.93, -1.13, 29.24], [-4.05, -1.99, 27.69], [-5.63, -0.88, 25.8], [-5.09, -8.54, 37.87], [-6.91, -7.63, 36.23], [-5.09, -8.54, 34.52], [-6.91, -7.63, 32.82], [-5.09, -8.54, 31.11], [-6.9, -7.7, 29.41], [-4.87, -8.6, 27.58], [-6.2, -8.0, 25.42]], "largest_force_eV_per_A": 0.029}, "notes_on_the_results": {"known_limit": "Against measurements of liquid metals on crystals with a gap, this method's works of separation did worse than predicting no change. They are those of ideal, clean faces, and can be many times the measured ones, above all on diamond, SiC and nitrides. ", "warnings": ["Alone, the slab of SiC has states deep in its gap, as a face that isn't fully reconstructed does. Its bare levels, the dipole and the work may therefore be far from a real surface's, and so may the line-up where the crystals hardly bond.", "The joined cell has rearranged, moving an atom of Cu in CuAu by 1.5 Å, and another search could end elsewhere.", "The calculated cell of CuAu differs in shape from its measured one by over 5%, so the fit and the strains may not be the real crystal's."]}, "run_times": ["structure search with the learned potential PET-MAD and D3 (256 atoms): 1,197 s on 16 vCPUs (AMD EPYC).", "r²SCAN+rVV10 potentials and edges of a bulk crystal in our DFT code (8 atoms): 9 s on 16 vCPUs (AMD EPYC).", "HSE06 band edges of a bulk crystal in our DFT code (8 atoms): 6 s on 16 vCPUs (AMD EPYC).", "r²SCAN+rVV10 relaxation of a slab in our DFT code, 5 runs (88 to 256 atoms): 48 to 1,005 s each on 16 vCPUs (AMD EPYC).", "r²SCAN+rVV10 single point of a slab in our DFT code, 2 runs (256 atoms): 365 to 493 s each on 60 vCPUs (AMD EPYC).", "r²SCAN+rVV10 single point of a slab in our DFT code, 3 runs (88 to 168 atoms): 100 to 175 s each on 16 vCPUs (AMD EPYC)."]}